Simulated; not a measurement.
{"formula": "C6H9IS3", "space_group": "P-1", "property": "band gap", "method": {"name": "HSE06, without phonons or spin–orbit coupling, but for the values that name the coupling", "program": "dft", "known_error": ""}, "notes": ["The change that spin–orbit coupling makes to the gap is from HSE06 made self-consistent with it.", "Coordinates of k are in the reciprocal axes of the conventional cell."], "values": {"band_gap_eV": 3.71, "gap_type": "indirect", "valence_top_at": "zone-boundary point k = (0.5, 0, 0)", "conduction_bottom_at": "zone-boundary point k = (0.5, 0.5, 0)", "least_direct_gap_eV": 3.75, "least_direct_gap_at": "zone-boundary point k = (0.5, 0, 0.5)", "band_gap_with_spin_orbit_eV": 3.47, "least_direct_gap_with_spin_orbit_eV": 3.51}, "structure": {"cell": {"a": 6.442, "b": 7.69, "c": 11.13, "alpha": 73.76, "beta": 81.29, "gamma": 75.67}, "sites": [["C", "2i", 0.1262, 0.4631, 0.1479], ["C", "2i", 0.1967, 0.4055, 0.696], ["C", "2i", 0.2546, 0.8912, 0.4453], ["C", "2i", 0.2715, 0.9017, 0.1306], ["C", "2i", 0.3735, 0.3146, 0.7625], ["C", "2i", 0.3763, 0.3115, 0.638], ["H", "2i", 0.0244, 0.3823, 0.1276], ["H", "2i", 0.1068, 0.6022, 0.0854], ["H", "2i", 0.1624, 0.8098, 0.4176], ["H", "2i", 0.1758, 0.9339, 0.5293], ["H", "2i", 0.1665, 0.8321, 0.2043], ["H", "2i", 0.1978, 0.9489, 0.042], ["H", "2i", 0.2951, 0.3914, 0.1432], ["H", "2i", 0.2803, 1.011, 0.3694], ["H", "2i", 0.3095, 0.0175, 0.1547], ["S", "2i", 0.0595, 0.4757, 0.3095], ["S", "2i", 0.481, 0.2592, 0.8996], ["S", "2i", 0.4889, 0.2498, 0.5058], ["I", "2i", 0.2906, 0.8433, 0.7941]], "relaxed_in": "r²SCAN+rVV10", "starting_structure": "a measured one from the Crystallography Open Database"}, "ground_state": {"method": "r²SCAN+rVV10", "program": "dft", "energy_above_hull_meV_per_atom": 192, "band_gap_eV": 2.99, "band_gap_with_spin_orbit_eV": 2.77, "magnetic_order": "none"}, "run_times": {"this_property": ["HSE06 single point with band energies (38 atoms, 18 k-points, bands at 6 k-points): 19 s on 32 vCPUs (AMD EPYC).", "HSE06 single point with band energies (38 atoms, 12 k-points, bands at 4 k-points): 60 s on 16 vCPUs (Intel Xeon).", "HSE06+SOC single point with band energies (38 atoms, 12 k-points, bands at 4 k-points): 97 s on 32 vCPUs (AMD EPYC).", "Together these used 78 vCPU-minutes."]}}